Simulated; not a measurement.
{"formula": "Ba2GaNbO6", "space_group": "Fm-3m", "property": "point defect", "of": {"defect": "N on O's site"}, "method": {"name": "r²SCAN supercell at one k-point, searched from several starting structures in PBEsol, relaxed in VASP, given its energies by single points in our DFT code, corrected for its size, and set against HSE06's band edges", "program": "VASP 6.6.1 for the supercells' structures, with our DFT code for their energies, our DFT code for the band edges and the permittivity, and pydefect 0.10.1 for the correction", "known_error": "Twenty-four acceptors' levels were 0.26 eV from measured ones on average, and mostly too deep; formation energies were 0.5 eV off for Schottky and Frenkel pairs, nearly all in halides, and a like calculation of neutral oxygen vacancies was 0.8 eV off. All those tests but the oxygen vacancies' had VASP's energies for the supercells, and not our DFT code's. The cells weren't relaxed again in our DFT code, which would usually change the energies only slightly. A capture's relaxation and emission peak are more sensitive to that."}, "notes": ["Charges from +1 to −1 were calculated, in a supercell of 60 atoms whose images lie 9.9 Å apart. There, at one mean-value k-point, away from Γ, VASP relaxed ten defect structures with PBEsol, and then, with r²SCAN, the best at each charge that the defect held. A relaxation stops, often at its first step in the second functional, once it is predicted to gain under 4 meV more in the first or 8 meV in the second, and that gain is counted. One that runs out of steps may have up to 50 meV left. The size correction (after Kumagai and Oba) uses a static permittivity of 33.", "The remaining notes are on the crystal's structure and ground state.", "In a wide-gap oxide of Ti, V, Nb, Ta, Mo or W, the gap in r²SCAN is typically 0 to 15% below the measured edge of absorption, by our tests."], "caution": "Some of these results are doubtful; see the notes after them.", "values": {"host_band_gap_eV": 4.81, "stable_charges": [1, 0, -1], "transition_levels": [{"charges": "+1/0", "above_valence_band_eV": 1.5, "below_conduction_band_eV": 3.3}, {"charges": "0/-1", "above_valence_band_eV": 1.73, "below_conduction_band_eV": 3.08}], "formation_energy_with_fermi_level_at_valence_band_top_eV": {"+1": 1.06, "0": 2.56, "-1": 4.29}, "formation_energy_with_fermi_level_in_mid_gap_eV": 1.89, "growth_for_these_energies": {"favours_the_defect": "most", "chemical_potentials_from_elements_at_0_K_eV": {"N": -1.03, "O": -3.66}, "in_equilibrium_with": ["N₂ gas at 1000 K and 1 bar", "solid Ba₅Nb₄O₁₅ from the Materials Project", "solid GaN from the Materials Project", "solid Ba₄GaNbO₈ (structure by analogy)"]}, "unpaired_electrons": {"+1": 2, "0": 1, "-1": 0}, "capture_of_a_carrier": {"charge_before": 0, "captures": "electron", "zero_phonon_line_eV": 3.08, "relaxation_energy_eV": 1.13, "mean_phonon_energy_meV": 56, "huang_rhys_factor": 20.1, "classical_barrier_to_nonradiative_capture_eV": 0.84, "emission_peak_if_radiative_eV": 1.95, "emission_width_at_300_K_eV": 0.67}}, "structure": {"cell": {"a": 8.064}, "sites": [["Ba", "8c", 0.25, 0.25, 0.25], ["Ga", "4a", 0, 0, 0], ["Nb", "4b", 0.5, 0.5, 0.5], ["O", "24e", 0.2516, 0, 0]], "relaxed_in": "r²SCAN", "starting_structure": "a calculated one from the Alexandria database"}, "ground_state": {"method": "r²SCAN", "program": "our DFT code", "energy_above_hull_meV_per_atom": 0, "magnetic_order": "none"}, "notes_on_the_results": {"notes": ["Aligned by the mean electrostatic potential, HSE06's valence-band top lies 0.77 eV below r²SCAN's, and its conduction-band bottom 0.34 eV above r²SCAN's, whose gap is 3.70 eV with the supercell's settings. Unless it is said below, a deep level stays put while those edges move, so its depth changes by that edge's shift.", "The formation energies and levels are from single points in our DFT code with r²SCAN, at the same k-point, on the structures that VASP relaxed: the perfect cell's and the defect's at charges of +1, 0 and −1. The elements' energies are our DFT code's too, as the chemical potentials are. The structures, the spins, the orbitals that decide which states count and the relaxation that follows a capture are VASP's. So are r²SCAN's own gap and band edges above, and the energy by which the perfect crystal traps a carrier, which therefore compares only roughly with the energies here.", "At a charge of −1, it has 1 Nb at 1.87 Å, 1 Ga at 1.98 Å and 4 Ba at 2.86 Å, where O had 1 Nb at 2.00 Å, 1 Ga at 2.03 Å and 4 Ba at 2.85 Å. At a charge of 0, with one unpaired electron and 65% of the atoms' spin on one N, it has 1 Ga at 2.00 Å, 1 Nb at 2.07 Å and 4 Ba at 2.87 Å, where O had 1 Nb at 2.00 Å, 1 Ga at 2.03 Å and 4 Ba at 2.85 Å. At a charge of +1, with two unpaired electrons and 68% of the atoms' spin on one N, it has 1 Ga at 2.03 Å, 1 Nb at 2.24 Å and 4 Ba at 2.91 Å, where O had 1 Nb at 2.00 Å, 1 Ga at 2.03 Å and 4 Ba at 2.85 Å.", "At a charge of 0 the defect can capture an electron from the conduction-band bottom, which frees 3.08 eV. The atoms then move, by 2.2 amu^½ Å in mass-weighted distance, and give 1.13 eV to phonons, so the emission peaks at 1.95 eV. Of that relaxation, 0.36 eV is the correction for the cell's size, mostly for the ions' polarisation beyond it. The motion and its forces are only those within the cell. By the forces that set off that motion, the phonons' mean energy is 56 meV, and so the Huang–Rhys factor is 20. That makes the band 0.59 eV wide at half its height in the cold, and 0.67 eV at 300 K. The two states' parabolas cross 0.84 eV up, which is the classical barrier to capture without light. Any error in HSE06's gap passes into these energies. Stiff modes rule the phonons' mean energy, so the Huang–Rhys factor is a lower bound. The electron is taken from its band's edge, though by this method it first traps itself in this crystal, by 0.55 eV, which would lower the zero-phonon line by as much. In our tests in GaN, this method's emission peaks were 0.15 to 0.9 eV too low.", "N₂ and O₂ are taken as no richer than at 1000 K and 1 bar, and all else is at 0 K. With the Fermi level less than 0.52 eV below the conduction-band bottom its energy is below zero, so it would form until it had pushed the Fermi level back.", "The charge 0 is stable by only 0.11 eV, which is within this method's error, so it may not be stable at all. Each charge's spin was chosen at a k-point that splits degenerate levels, and in PBEsol unless another came close there, so a higher one may be the true one. Only the nearest neighbours are listed, so longer bonds may be left out. In such a compound of Nb, HSE06's gap may be too wide as well as too narrow, and the levels' depths err with it. The edges' error also passes into the formation energies of charged states, and of those with a shallow or localised carrier."]}, "run_times": {"this_property": ["Our DFT code, r²SCAN single point (10 atoms, 4×4×4 k-mesh): 5 s on 4 vCPUs (Intel Xeon).", "Our DFT code, HSE06 single point with band energies (10 atoms, 4×4×4 k-mesh, bands at 1 k-point): 11 s on 16 vCPUs (AMD EPYC).", "Our DFT code, r²SCAN single point with band energies (10 atoms, 5×5×5 k-mesh, bands at 4 k-points): 5 s on 4 vCPUs (Intel Xeon).", "Our DFT code, r²SCAN DFPT Γ-point phonons, permittivity and Born charges with their ground state (10 atoms, 4×4×4 k-mesh, further k-points of its own for the field's response): 54 s on 4 vCPUs (Intel Xeon).", "pydefect, finite-size charge corrections, 11 runs: 2 to 3 s each on 4 vCPUs, summing to 26 s.", "Our DFT code, r²SCAN single point, 4 runs (60 atoms, 1 k-point): from 14 s (charged cell) to 42 s on 4 vCPUs (Intel Xeon), summing to 2.0 min.", "Its runs, timed or not, include those on the perfect crystal, and any on an element, but not those behind its hull of competing phases."]}}